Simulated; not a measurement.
{"formula": "Cu3Ag4", "space_group": "I4/mmm", "property": "optical response and colour of a metal", "method": {"name": "r²SCAN", "program": "dft", "known_error": "In our tests on 21 metals, its reflectance near 633 nm missed the measured one by 4 percentage points in the median, but by 19 to 28 in copper, TiN and AuAl₂, and in an earlier test by 38 in VN."}, "notes": ["The spectrum is that of independent particles, without local fields or spin–orbit coupling. The free electrons' damping isn't calculated, but taken as 0.1 eV. The transitions between bands are smeared by 0.1 eV, and their lifetimes, which would smooth peaks and dips, are left out.", "A reflectance is a flat surface's at normal incidence, and the colour is that of its mirror reflection in daylight. They and ε are means over polarisations. The film is free-standing and has that mean ε, and the sunlight is AM1.5G. The sphere is far smaller than the wavelength, and a value for a range is a mean over photon energy.", "r²SCAN puts the filled d bands of Cu and Ag too high, so any transitions from them begin too low, in a true metal by some tenths of an eV.", "The lowest plasmon is taken as the first energy at which ε₁ rises through zero with an ε₂ under 2, or under 5 if that zero is sharp.", "The remaining notes are on the crystal's structure and ground state.", "Another structure of this formula, one from OQMD in space group I4/mmm too but with its atoms arranged differently, lies 28 meV per atom below the crystal."], "values": {"unscreened_plasma_energy_of_free_electrons_eV": 8.57, "least_unscreened_plasma_energy_over_polarisations_eV": 8.06, "polarisation_of_plasmon_and_onset": "none, as they are those of the mean ε", "lowest_plasmon_eV": null, "interband_onset_eV": null, "reflectance_percent": {"450 nm": 58, "550 nm": 75, "633 nm": 90, "650 nm": 91}, "permittivity_at_633_nm": {"ε1": -13, "ε2": 3.0}, "interband_ε2": {"0.5 eV": 44, "0.75 eV": 14, "1 eV": 4.8, "1.25 eV": 2.2, "1.5 eV": 1.2, "2 eV": 2.3, "3 eV": 5.0, "5 eV": 4.2}, "plasmonic_quality_−ε1/ε2_at_633_nm": 4.5, "colour_CIELAB": {"L*": 90, "a*": 4, "b*": 15, "C*": 15}, "sunlight_absorbed_by_an_opaque_piece_percent": 15, "daylight_through_a_10_nm_film_percent": 52, "width_of_hyperbolic_range_eV": 0.0, "absorption_of_a_small_sphere_in_water_um2_per_um3": {"400 to 700 nm": 34, "700 to 1350 nm": 0.63}, "mean_interband_ε2_from_800_to_2500_nm": 10}, "structure": {"cell": {"a": 2.838, "c": 25.741}, "sites": [["Cu", "2a", 0, 0, 0], ["Cu", "4e", 0, 0, 0.2777], ["Ag", "4e", 0, 0, 0.1523], ["Ag", "4e", 0, 0, 0.4304]], "relaxed_in": "r²SCAN", "starting_structure": "a calculated one from the Open Quantum Materials Database"}, "ground_state": {"method": "r²SCAN", "program": "dft", "energy_above_hull_meV_per_atom": 82, "magnetic_order": "none"}, "notes_on_the_results": {"notes": ["The free electrons' plasma energy is 8.57 eV (8.8 across c and 8.1 along c). The mean ε₁ first rises through zero at 7.67 eV, but with an ε₂ of 2.2 that is too damped to count as a plasmon. With such a loss a zero counts only if its width is under a fifth of its energy, and this one's width is 7.41 eV. The mean ε has no plasmon up to 23 eV.", "Up to 8 eV, the mean ε₂ of the transitions between bands has local peaks of 5.1 at 2.9 eV and 5.7 at 4.3 eV. It is already over 1 at 0.3 eV, the lowest energy that is looked at, so no onset is given.", "Between 0.5 and 5 eV, a small sphere of it in water absorbs with its most prominent peak at 3.61 eV, where its cross-section for each volume is 80 μm² per μm³ and ε is −1.9 + 4.1i for the polarisation that absorbs most. By 5 eV that cross-section has risen further, to 98. The sphere's plasmon needs ε₁ near −3.5 and a small ε₂."]}, "run_times": {"this_property": ["r²SCAN single point with independent-particle optics (7 atoms, 675 k-points, 102 bands, k·p interpolation between the k-points): 2.0 min on 4 vCPUs (Intel Xeon)."]}}